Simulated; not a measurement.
{"formula": "Mg6Se5S", "space_group": "C2/m", "property": "Seebeck coefficient against doping and temperature", "of": {"carriers": "holes"}, "method": {"name": "Boltzmann equation at a constant relaxation time, on r²SCAN's bands with spin–orbit coupling", "program": "Our DFT code and BoltzTraP2 26.3.1", "known_error": "In our only tests with gaps over 1 eV in r²SCAN, on three oxides and TiCoSb, whose gaps reach 2.2 eV, it fell short of all 14 measured coefficients, typically by a third."}, "notes": ["BoltzTraP2 interpolated the bands from 432 k-points that symmetry leaves distinct, and misses further points near the edges by about 2 meV.", "Each mass is that of one parabolic band with as many holes and the same conductivity or Seebeck coefficient.", "The values without an axis are for grains of all orientations side by side. In so low a symmetry the axes are the conductivity's principal ones, which are found anew at each doping and temperature.", "While one sign of carrier conducts, the coefficient depends on how the relaxation time changes with energy, and not on its length. The second set of values has scattering in proportion to the density of states, which in doped crystals missed measurements by more, nearly always falling short, and sometimes had the wrong sign.", "Doping only moves the Fermi level in the static crystal's bands, which is crude at 10²¹ per cm³. Phonon drag and polarons are left out, and whether the crystal can be so doped or so heated isn't calculated.", "The remaining notes are on the crystal's structure and ground state.", "The gap in r²SCAN is typically 20 to 30% too narrow, by our tests."], "caution": "Some of these results are doubtful; see the notes after them.", "structure": {"cell": {"a": 6.65, "b": 11.519, "c": 6.648, "beta": 109.47}, "sites": [["Mg", "4i", 0.2573, 0, 0.7463], ["Mg", "8j", 0.2447, 0.3375, 0.7469], ["Se", "2a", 0, 0, 0], ["Se", "4g", 0, 0.3331, 0], ["Se", "4h", 0, 0.1669, 0.5], ["S", "2d", 0, 0.5, 0.5]], "relaxed_in": "r²SCAN", "starting_structure": "a calculated one from the Alexandria database"}, "values": {"net_doping_per_cm3": [1e+18, 1e+19, 1e+20, 1e+21], "seebeck_coefficient_microvolt_per_K": {"300 K": [560, 365, 189, 70], "600 K": [676, 478, 286, 123], "900 K": [736, 538, 342, 161]}, "seebeck_coefficient_with_scattering_by_density_of_states_microvolt_per_K": {"300 K": [456, 266, 117, 32], "600 K": [586, 390, 205, 71], "900 K": [656, 458, 266, 105]}, "seebeck_coefficient_by_axis_microvolt_per_K": {"best conducting": {"300 K": [547, 353, 182, 71], "600 K": [672, 474, 283, 123], "900 K": [734, 536, 341, 161]}, "second": {"300 K": [557, 362, 186, 66], "600 K": [671, 473, 281, 117], "900 K": [730, 532, 336, 167]}, "third": {"300 K": [585, 388, 201, 72], "600 K": [688, 490, 296, 127], "900 K": [744, 546, 350, 156]}}, "conductivity_over_relaxation_time_1e18_per_ohm_m_s": {"300 K": [0.027, 0.27, 2.6, 23], "600 K": [0.025, 0.25, 2.4, 22], "900 K": [0.023, 0.23, 2.2, 21]}, "conductivity_over_relaxation_time_by_axis_1e18_per_ohm_m_s": {"best conducting": {"300 K": [0.033, 0.33, 3.0, 26], "600 K": [0.028, 0.28, 2.8, 25], "900 K": [0.026, 0.26, 2.5, 24]}, "second": {"300 K": [0.027, 0.27, 2.6, 22], "600 K": [0.024, 0.24, 2.4, 21], "900 K": [0.022, 0.22, 2.1, 20]}, "third": {"300 K": [0.02, 0.2, 2.2, 22], "600 K": [0.021, 0.21, 2.1, 21], "900 K": [0.021, 0.21, 2.0, 19]}}, "fermi_level_below_the_valence_band_top_eV": {"300 K": [-0.09, -0.03, 0.04, 0.18], "600 K": [-0.26, -0.14, -0.01, 0.17], "900 K": [-0.45, -0.27, -0.09, 0.14]}, "conductivity_mass_in_electron_masses": {"300 K": [1.0, 1.1, 1.1, 1.2], "600 K": [1.1, 1.1, 1.2, 1.3], "900 K": [1.2, 1.2, 1.3, 1.4]}, "seebeck_mass_in_electron_masses": {"300 K": [1.7, 1.7, 1.9, 2.4], "600 K": [2.1, 2.1, 2.1, 2.3], "900 K": [2.2, 2.2, 2.2, 2.3]}, "highest_power_factor_over_relaxation_time_1e10_W_per_m_K2_s": {"300 K": 12, "600 K": 34, "900 K": 54}, "doping_at_that_power_factor_per_cm3": {"300 K": 7e+20, "600 K": 8e+20, "900 K": 1e+21}, "seebeck_coefficient_at_that_power_factor_microvolt_per_K": {"300 K": 83, "600 K": 134, "900 K": 161}, "with_a_coefficient_of_at_least_100_microvolt_per_K": {"highest_power_factor_over_relaxation_time_1e10_W_per_m_K2_s": {"300 K": 12}, "doping_at_that_power_factor_per_cm3": {"300 K": 5e+20}, "seebeck_coefficient_at_that_power_factor_microvolt_per_K": {"300 K": 100}}, "gap_of_these_bands_eV": 2.46}, "ground_state": {"method": "r²SCAN", "program": "our DFT code", "energy_above_hull_meV_per_atom": 16, "magnetic_order": "none"}, "repeats": [{"of": "Boltzmann transport at a constant relaxation time", "report": ["It rests on VASP's bands in r²SCAN, with spin–orbit coupling. Only the bands were repeated. Any amount by which they were moved apart is set by the first code's gaps, and is unchecked. The interpolation, the sums and what is assumed of the scattering are the same for both codes.", "The bands then have a gap of 2.42 eV.", "At the same dopings, the Seebeck coefficients in μV/K are 560, 365, 189 and 70 at 300 K; 677, 479, 287 and 123 at 600 K; 737, 538, 343 and 162 at 900 K.", "The doped conductivities over the relaxation time, in 10¹⁸/(Ω m s), are 0.027, 0.27, 2.6 and 23 at 300 K; 0.025, 0.25, 2.4 and 22 at 600 K; 0.023, 0.23, 2.2 and 21 at 900 K."], "run_times": {"this_calculation": ["BoltzTraP2, band interpolation and Boltzmann transport (12 atoms, 9 bands, 432 irreducible k-points): 5 s on 4 vCPUs (Intel Xeon).", "BoltzTraP2, band interpolation and search for valleys (12 atoms, 9 bands, 432 irreducible k-points): 3 s on 4 vCPUs (Intel Xeon)."]}}], "notes_on_the_results": {"notes": ["The bands have a gap of 2.46 eV, against a gap of 2.58 eV without spin–orbit coupling.", "Within 0.3 eV of their top, the valence bands have maxima at Γ (one valley) and at Γ (one valley, 0.02 eV lower).", "The highest power factor is sought among the dopings of 10¹⁷ to 10²¹ per cm³ that give the coefficient the carriers' own sign, and leave the Fermi level within 0.5 eV of the gap. At 900 K it is still rising at one of those limits. At 300 K its coefficient is under 100 μV/K in size, so the carriers' own conduction of heat would leave a poor thermoelectric."]}, "run_times": {"this_property": ["Our DFT code, r²SCAN+SOC single point with band energies, 4 runs (12 atoms, 36 k-points): from 20 s (bands at 55 k-points) to 36 s (bands at 147 k-points) on 16 vCPUs (AMD EPYC), summing to 2.1 min.", "BoltzTraP2, band interpolation and Boltzmann transport (12 atoms, 9 bands, 432 irreducible k-points): 5 s on 4 vCPUs (AMD EPYC).", "BoltzTraP2, band interpolation and search for valleys (12 atoms, 9 bands, 432 irreducible k-points): 4 s on 4 vCPUs (AMD EPYC).", "Together these used 34 vCPU-minutes."]}}